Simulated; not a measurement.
{"material": "Pm-3m TmMg(111) on P-3m1 Sc₂C(0001)", "family": "joints between two conductors", "design": {"substrate": "Sc2C", "film": "TmMg", "fit": 1}, "method": "One abrupt interface between two stoichiometric slabs in vacuum, at 0 K, with the film strained to the substrate. Indices are on the axes of each space group's standard setting. Each crystal was relaxed beforehand in r²SCAN+rVV10 in VASP. The learned potential PET-MAD ranked its faces and endings, and with D3 chose the arrangement, and but for magnetic metals and some other magnets set the film's thinning and inner displacements and each slab's far face, which DFT holds as they are. r²SCAN+rVV10 in our DFT code (PAW, 480 eV, dipole correction) relaxed up to 6 Å on each side of the interface, and the same atoms of each slab alone, for up to three pairs of endings. The values are those of the pair with the highest work of separation less the cost of its two cuts, which is the potential's less what the bare slabs gain in DFT.", "check_against_measurements": {"summary": "The works were compared with published values for 30 pairs. The 6 pairs of solid elements, whose values rest on estimated surface energies, were 0.27 J/m² off (root mean square), but the 24 of a metal on a carbide, nitride or boride, mostly measured as liquid drops and then raised by 28% (the median by which the solid metals' calculated surface energies exceed their liquids' measured surface tensions), were 1.3 J/m² too high on average, and their differences hardly beat predicting none (1.15 against 1.26 J/m²). The work functions of 41 faces, nearly all of elements, were 0.31 eV off, and 0.11 eV too low on average. Works between other compounds, and the distance, are unchecked. About a fifth of the library was added after this comparison: most of its magnets, ordered alloys and semimetals, every crystal of over 24 atoms, and those with Pr, Nd or a noble gas.", "properties": {"work of separation": {"bar": "missed, with an error in a change of 1.18 J/m², against a bar of 0.45 and 1.44 for predicting no change", "least_change_taken_as_resolved": "1.45 J/m²"}, "contact potential": {"bar": "missed, with an error in a change of 0.41 eV, against a bar of 0.30 and 0.82 for predicting no change", "least_change_taken_as_resolved": "0.45 eV"}}}, "known_limit": "Where our DFT code holds a lanthanide's 4f shell in the core, it uses pslibrary's PAW files with an added f projector. That projector was set by agreement with VASP, so a repeat in VASP isn't wholly independent.", "warnings": ["The 4f electrons of Tm are held in the core, as for a trivalent atom, by pslibrary's PAW files with an added f projector that was set by agreement with VASP.", "Nothing tests how far the two crystals would react in time, or whether this interface could be grown. Other faces, endings or oxygen contents can give very different values."], "caution": "Some of these results are doubtful; see the notes after them.", "substrate": {"formula": "Sc2C", "space_group": "P-3m1", "lattice_lengths_A": [3.322, 3.322, 5.645], "face": "(0001)", "cells_in_the_ending": 1, "outer_planes_before_relaxing": "Sc, C at 1.2 Å, Sc at 2.5 Å", "on_the_relaxed_bare_face": "each element's outermost atom lies at a depth of 0.0 Å for Sc and 1.1 Å for C", "bare_work_function_eV": 4.22}, "film": {"formula": "TmMg", "space_group": "Pm-3m", "lattice_lengths_A": [3.736, 3.736, 3.736], "face": "(111)", "cells_in_the_ending": 1, "outer_planes_before_relaxing": "Mg, Tm at 1.1 Å, Mg at 2.2 Å", "on_the_relaxed_bare_face": "each element's outermost atom lies at a depth of 0.0 Å for Mg and 1.3 Å for Tm", "note": "The lattice lengths are the unstrained crystal's, and the bare levels the strained film's.", "bare_work_function_eV": 3.78}, "fit": "3 cells of TmMg(111) on 7 of Sc₂C(0001), with [1-21] along [5-4-10], in 66.9 Å² and 99 atoms; the film is strained by −4.0% and −4.0% in the plane and +1.3% along its normal", "values": {"work_of_separation_J_per_m2": 2.02, "shortest_distance_across_A": 3.16, "contact_potential_eV": -0.44}, "standard_errors": {}, "definitions": {"work_of_separation_J_per_m2": "The energy to part the interface into two relaxed slabs, with the film still strained.", "shortest_distance_across_A": "The shortest distance between an atom of the substrate and one of the film.", "contact_potential_eV": "The film's work function less the substrate's, on the bare faces that join."}, "search": ["the learned potential PET-MAD, with D3's dispersion, relaxed 32 placings of 2 pairs of endings, and has a work of separation of 2.21 J/m² for this one", "Sc₂C ends, before relaxing and in one cell of its face, in Sc, C at 1.2 Å, Sc at 2.5 Å", "TmMg ends, before relaxing and in one cell of its face, in Mg, Tm at 1.1 Å, Mg at 2.2 Å", "the potential has no spin, and was given Y in place of Tm"], "other_endings": ["in the same DFT with TmMg ending in Tm, Mg at 1.1 Å, Tm at 2.2 Å, which ranks 0.26 J/m² behind: contact potential −1.47 eV and work of separation 1.76 J/m², with a bare work function of 2.75 eV for TmMg and Tm–Sc nearest across (its joined cell's furthest atom, of Mg, moved 0.66 Å)"], "bonding": "shortest distance across 3.16 Å (Mg–Sc, the film's atom first); contacts within 1.17 times their covalent radii and 0.7 Å of both atoms' shortest: Mg–Sc 17.9 per nm² at 3.16–3.52 Å, Tm–Sc 13.5 per nm² at 3.60–3.77 Å", "structure": {"cell_A": [[-1.661, 8.631, 0.0], [-6.644, -5.754, 0.0], [0.0, 0.0, 43.2]], "symbols": "Sc C Sc Sc C Sc Sc C Sc Sc C Sc Sc C Sc Sc C Sc Sc C Sc Sc C Sc Sc C Sc Sc C Sc Sc C Sc Sc C Sc Sc C Sc Sc C Sc Sc C Sc Sc C Sc Sc C Sc Sc C Sc Sc C Sc Sc C Sc Sc C Sc Tm Mg Tm Mg Tm Mg Tm Mg Tm Mg Tm Mg Tm Mg Tm Mg Tm Mg Tm Mg Tm Mg Tm Mg Tm Mg Tm Mg Tm Mg Tm Mg Tm Mg Tm Mg", "substrate_atoms": 63, "positions_from_the_learned_potential_A": [[-3.31, -1.93, 7.42], [-4.97, -2.88, 8.59], [-4.97, -0.97, 9.86], [-3.32, -1.92, 12.88], [-4.98, -2.88, 14.11], [-4.98, -0.96, 15.35], [-3.35, -1.87, 18.44], [-5.0, -2.83, 19.69], [-5.0, -0.92, 20.9], [-4.97, 0.95, 7.42], [-6.63, -0.01, 8.59], [-6.63, 1.91, 9.86], [-4.98, 0.96, 12.88], [-6.64, -0.0, 14.11], [-6.64, 1.92, 15.35], [-4.99, 1.01, 18.45], [-6.66, 0.04, 19.66], [-6.66, 1.96, 20.86], [-1.65, 0.95, 7.42], [-3.31, -0.01, 8.59], [-3.31, 1.91, 9.86], [-1.66, 0.96, 12.88], [-3.32, -0.0, 14.11], [-3.32, 1.92, 15.35], [-1.68, 1.01, 18.45], [-3.35, 0.05, 19.71], [-3.34, 1.96, 20.96], [-3.31, 3.83, 7.42], [-4.97, 2.87, 8.59], [-4.97, 4.79, 9.86], [-3.32, 3.84, 12.88], [-4.98, 2.88, 14.11], [-4.98, 4.8, 15.35], [-3.34, 3.87, 18.45], [-4.99, 2.92, 19.71], [-5.0, 4.84, 20.9], [-6.63, 3.83, 7.42], [-8.29, 2.87, 8.59], [-6.63, -3.84, 9.86], [-6.64, 3.84, 12.88], [0.0, 0.0, 14.11], [-6.64, -3.84, 15.35], [-6.65, 3.89, 18.44], [-0.01, 0.05, 19.66], [-6.66, -3.79, 20.9], [-6.63, -1.93, 7.42], [-1.65, 2.87, 8.59], [-1.65, 4.79, 9.86], [-6.64, -1.92, 12.88], [-1.66, 2.88, 14.11], [-1.66, 4.8, 15.35], [-6.66, -1.89, 18.44], [-1.68, 2.91, 19.71], [-1.68, 4.84, 20.86], [-1.65, 6.71, 7.42], [-3.31, 5.75, 8.59], [-1.65, -0.97, 9.86], [-1.66, 6.71, 12.88], [-3.32, 5.75, 14.11], [-1.66, -0.96, 15.35], [-1.68, 6.76, 18.42], [-3.35, 5.8, 19.66], [-1.68, -0.91, 20.86], [-3.35, 1.97, 35.78], [-2.79, -0.91, 34.56], [-0.58, 1.01, 33.59], [-3.35, 1.97, 32.47], [-2.8, -0.91, 31.28], [-0.58, 1.01, 30.18], [-3.35, 1.97, 29.08], [-2.61, -0.69, 27.78], [-6.81, -4.5, 26.59], [-3.35, 1.98, 26.22], [-3.15, -0.16, 24.08], [-0.09, 0.13, 23.43], [-5.01, -2.82, 35.78], [-6.12, 2.93, 34.56], [-3.9, 4.85, 33.59], [-5.01, -2.83, 32.47], [-6.12, 2.93, 31.28], [-3.91, 4.85, 30.18], [-5.01, -2.83, 29.08], [-6.02, 2.67, 27.78], [-4.34, 5.1, 26.59], [-5.0, -2.83, 23.83], [-5.27, 2.86, 24.05], [-3.39, 5.69, 23.44], [-1.69, 6.77, 35.78], [-1.13, 3.89, 34.56], [-5.56, 0.05, 33.59], [-1.69, 6.76, 32.47], [-1.14, 3.89, 31.28], [-5.57, 0.05, 30.18], [-1.69, 6.76, 29.08], [-1.42, 3.94, 27.77], [-5.55, -0.44, 26.6], [-1.68, 6.76, 25.76], [-1.6, 3.17, 24.04], [-6.55, 0.05, 23.44]], "relaxed_positions_A": [[-3.31, -1.93, 7.42], [-4.97, -2.88, 8.59], [-4.97, -0.97, 9.86], [-3.32, -1.92, 12.88], [-4.98, -2.88, 14.11], [-4.98, -0.96, 15.35], [-3.35, -1.87, 18.5], [-5.0, -2.83, 19.75], [-5.0, -0.92, 20.96], [-4.97, 0.95, 7.42], [-6.63, -0.01, 8.59], [-6.63, 1.91, 9.86], [-4.98, 0.96, 12.88], [-6.64, 0.0, 14.11], [-6.64, 1.92, 15.35], [-4.99, 1.01, 18.51], [-6.66, 0.05, 19.74], [-6.65, 1.96, 20.93], [-1.65, 0.95, 7.42], [-3.31, -0.01, 8.59], [-3.31, 1.91, 9.86], [-1.66, 0.96, 12.88], [-3.32, 0.0, 14.11], [-3.32, 1.92, 15.35], [-1.69, 1.02, 18.51], [-3.35, 0.05, 19.75], [-3.34, 1.97, 21.01], [-3.31, 3.83, 7.42], [-4.97, 2.87, 8.59], [-4.97, 4.79, 9.86], [-3.32, 3.84, 12.88], [-4.98, 2.88, 14.11], [-4.98, 4.8, 15.35], [-3.35, 3.88, 18.51], [-5.0, 2.93, 19.76], [-5.01, 4.84, 20.96], [-6.63, 3.83, 7.42], [-8.29, 2.87, 8.59], [-6.63, -3.84, 9.86], [-6.64, 3.84, 12.88], [0.0, 0.0, 14.11], [-6.64, -3.84, 15.35], [-6.66, 3.89, 18.5], [-0.02, 0.05, 19.74], [-6.66, -3.78, 20.96], [-6.63, -1.93, 7.42], [-1.65, 2.87, 8.59], [-1.65, 4.79, 9.86], [-6.64, -1.92, 12.88], [-1.66, 2.88, 14.11], [-1.66, 4.8, 15.35], [-6.66, -1.87, 18.5], [-1.68, 2.92, 19.75], [-1.69, 4.83, 20.93], [-1.65, 6.71, 7.42], [-3.31, 5.75, 8.59], [-1.65, -0.97, 9.86], [-1.66, 6.71, 12.88], [-3.32, 5.75, 14.11], [-1.66, -0.96, 15.35], [-1.68, 6.76, 18.5], [-3.35, 5.8, 19.74], [-1.69, -0.9, 20.93], [-3.34, 1.96, 35.79], [-2.78, -0.92, 34.58], [-0.57, 1.0, 33.61], [-3.34, 1.95, 32.49], [-2.79, -0.92, 31.3], [-0.57, 1.0, 30.2], [-3.34, 1.95, 29.1], [-2.6, -0.72, 27.81], [-6.84, -4.47, 26.69], [-3.36, 1.98, 26.28], [-3.18, -0.07, 24.13], [-0.09, 0.14, 23.54], [-5.0, -2.84, 35.79], [-6.11, 2.91, 34.58], [-3.89, 4.83, 33.61], [-5.0, -2.84, 32.49], [-6.11, 2.91, 31.3], [-3.9, 4.83, 30.2], [-5.0, -2.84, 29.1], [-6.04, 2.64, 27.8], [-4.35, 5.06, 26.69], [-5.0, -2.79, 23.89], [-5.24, 2.87, 24.14], [-3.41, 5.71, 23.55], [-1.68, 6.75, 35.79], [-1.12, 3.87, 34.58], [-5.55, 0.04, 33.61], [-1.68, 6.75, 32.49], [-1.13, 3.87, 31.3], [-5.56, 0.04, 30.2], [-1.68, 6.75, 29.1], [-1.41, 3.96, 27.81], [-5.52, -0.47, 26.68], [-1.68, 6.75, 25.88], [-1.66, 3.12, 24.1], [-6.54, 0.02, 23.55]], "largest_force_eV_per_A": 0.027}, "notes_on_the_results": {"warnings": ["The joined cell has rearranged, moving an atom of Mg in TmMg by 1.9 Å, and another search could end elsewhere.", "In the joined cell, through much of the slab of TmMg, some distances between neighbours have changed by about 0.5 Å beyond any strain, so it may no longer have the structure that is named."]}, "run_times": ["structure search with the learned potential PET-MAD and D3 (99 atoms): 128 s on 16 vCPUs (AMD EPYC).", "r²SCAN+rVV10 relaxation of a slab in our DFT code, 4 runs (36 to 99 atoms): 46 to 566 s each on 16 vCPUs (Intel Xeon).", "r²SCAN+rVV10 single point of a slab in our DFT code, 4 runs (36 to 99 atoms): 46 to 265 s each on 16 vCPUs (AMD EPYC, Intel Xeon).", "r²SCAN+rVV10 relaxation of a slab in our DFT code (63 atoms): 223 s on 16 vCPUs (AMD EPYC).", "r²SCAN+rVV10 single point of a slab in our DFT code (63 atoms): 207 s on 16 vCPUs (AMD EPYC)."]}